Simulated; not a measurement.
{"formula": "Sc2Mg2Fe", "space_group": "I4/mmm", "property": "plasma frequency and Fermi velocity", "method": {"name": "r²SCAN", "program": "The DFT code and BoltzTraP2 26.3.1", "known_error": "In our tests on 28 metals, its plasma frequencies missed the measured ones by 13% in the median and were mostly too high, most of all in the magnets Fe and FeSn, at 1.7 and 2.6 times the measured."}, "notes": ["BoltzTraP2 interpolated the bands from 264 irreducible k-points. The sums over the Fermi surface are at 300 K, without spin–orbit coupling. The plasma frequency is Drude's, unscreened. All electrons are taken to have one mean free path λ, which isn't calculated. Correlations that make electrons heavier are left out.", "These are the figures of the magnetic order that is given, and can change much with that order.", "The remaining notes are on the crystal's structure and ground state.", "r²SCAN puts the magnetic metals Cr, Fe and Co too low in energy beside many of their compounds, so one that has been made can seem unstable, most of all where that element is among its competing phases.", "r²SCAN can give a metal moments that are too large, or that the real one lacks, and can choose the wrong order."], "structure": {"cell": {"a": 3.238, "c": 19.681}, "sites": [["Sc", "4e", 0, 0, 0.4215], ["Mg", "4e", 0, 0, 0.1963], ["Fe", "2a", 0, 0, 0]], "relaxed_in": "r²SCAN", "starting_structure": "a calculated one from the Alexandria database"}, "values": {"plasma_frequency_eV": 3.86, "rms_fermi_velocity_1e5_m_per_s": 4.48, "resistivity_times_mean_free_path_1e-16_ohm_m2": 17.3, "lowest_plasma_frequency_eV": 1.19, "highest_plasma_frequency_eV": 4.66, "resistivity_times_mean_free_path_along_best_axis_1e-16_ohm_m2": 12.3, "resistivity_times_mean_free_path_along_worst_axis_1e-16_ohm_m2": 97.8}, "ground_state": {"method": "r²SCAN", "program": "dft", "energy_above_hull_meV_per_atom": 31, "magnetic_order": "antiferromagnetic"}, "notes_on_the_results": {"notes": ["The plasma frequency is 4.66 eV in the ab plane and 1.19 along c, with a root mean square of 3.86. On their own k-mesh, these sums have 0.59 states per eV and atom at the Fermi level.", "The resistivity times λ is 12.3 × 10⁻¹⁶ Ω m² in the ab plane and 97.8 along c, with a harmonic mean of 17.3."]}, "run_times": {"this_property": ["r²SCAN single point with band energies, 5 runs (10 atoms, 512 k-points, spin-polarised): from 13 s (bands at 56 k-points) to 26 s (bands at 320 k-points) on 16 vCPUs (AMD EPYC), summing to 1.7 min.", "BoltzTraP2, band interpolation and Boltzmann transport, 3 runs (10 atoms, 14 bands): from 9 s (56 irreducible k-points) to 11 s (264 irreducible k-points) on 4 vCPUs (AMD EPYC), summing to 29 s.", "Together these used 29 vCPU-minutes."]}}